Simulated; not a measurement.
{"formula": "La3Ru3Al", "space_group": "Cmcm", "property": "Bader charges", "method": {"name": "r²SCAN, with Bader's analysis of the density", "program": "our DFT code", "known_error": "In our tests on over 100 crystals, our DFT code's and VASP's mean charges of an element differed by 0.01 e in the median, and by about 0.3 e at most, in perchlorates, where our DFT code's match a calculation with all the electrons."}, "notes": ["Sites are numbered by element in the order of the structure's list, and are given only where an element's atoms differ by 0.05 e or more.", "A Bader charge is not an oxidation state: in a salt it's usually smaller, and in an alloy it also counts how the atoms share the space.", "Our own script averages the atoms' charges, and gives any maximum of the density on a bond between two like atoms of a non-metal or metalloid to those atoms.", "Electrons between the atoms, as in an electride, count as an atom's unless the density has a maximum there."], "values": {"mean_charges_e": {"La": 1.21, "Ru": -1.62, "Al": 1.22}, "charges_of_unlike_sites_e": {"La1": 1.26, "La2": 1.19, "Ru1": -1.37, "Ru2": -1.74}, "mean_basin_volumes_Å3": {"La": 22.6, "Ru": 25.9, "Al": 11.8}}, "structure": {"cell": {"a": 4.109, "b": 11.267, "c": 13.591}, "sites": [["La", "4c", 0, 0.0256, 0.25], ["La", "8f", 0, 0.2986, 0.107], ["Ru", "4c", 0, 0.7315, 0.25], ["Ru", "8f", 0, 0.4124, 0.5845], ["Al", "4a", 0, 0, 0]], "relaxed_in": "r²SCAN", "starting_structure": "a calculated one from the Alexandria database"}, "ground_state": {"method": "r²SCAN", "program": "our DFT code", "energy_above_hull_meV_per_atom": 72, "magnetic_order": "none"}, "run_times": {"this_property": ["Our DFT code, r²SCAN single point with Bader charges (14 atoms, 324 k-points): 28 s on 16 vCPUs (AMD EPYC)."]}}